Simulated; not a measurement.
{"formula": "C22H16O2", "space_group": "Pc", "property": "band gap", "method": {"name": "HSE06, without phonons or spin–orbit coupling, but for the values that name the coupling", "program": "dft", "known_error": ""}, "notes": ["Coordinates of k are in the reciprocal axes of the conventional cell."], "values": {"band_gap_eV": 2.97, "gap_type": "indirect", "valence_top_at": "zone-boundary point k = (0.5, 0, 0)", "conduction_bottom_at": "zone-boundary point k = (0.5, 0.5, 0)", "least_direct_gap_eV": 3.07, "least_direct_gap_at": "Γ", "band_gap_with_spin_orbit_eV": 2.97}, "structure": {"cell": {"a": 15.93, "b": 7.058, "c": 6.86, "beta": 103.18}, "sites": [["C", "2a", 0, 0.0382, 0], ["C", "2a", -0.0004, 0.4041, 0.8448], ["C", "2a", 0.0762, 0.124, 0.9912], ["C", "2a", 0.0769, 0.3099, 0.9121], ["C", "2a", 0.1589, 0.3981, 0.8972], ["C", "2a", 0.169, 0.4089, 0.3985], ["C", "2a", 0.2289, 0.2815, 0.874], ["C", "2a", 0.2471, 0.3234, 0.3763], ["C", "2a", 0.3031, 0.3629, 0.8517], ["C", "2a", 0.3802, 0.2609, 0.8171], ["C", "2a", 0.4464, 0.2048, 0.1831], ["C", "2a", 0.4565, 0.2604, 0.9946], ["C", "2a", 0.5173, 0.1912, 0.3437], ["C", "2a", 0.5387, 0.304, 0.9694], ["C", "2a", 0.5993, 0.2326, 0.317], ["C", "2a", 0.6098, 0.2887, 0.1297], ["C", "2a", 0.7645, 0.1398, 0.8654], ["C", "2a", 0.7646, 0.3263, 0.7917], ["C", "2a", 0.8406, 0.0444, 0.9339], ["C", "2a", 0.8406, 0.4142, 0.784], ["C", "2a", 0.9201, 0.1313, 0.9304], ["C", "2a", 0.9202, 0.3192, 0.8524], ["H", "2a", -0.0001, 0.1035, 0.5614], ["H", "2a", -0.0014, 0.4555, 0.2795], ["H", "2a", 0.1189, 0.3124, 0.4186], ["H", "2a", 0.1368, 0.0512, 0.0477], ["H", "2a", 0.2242, 0.1288, 0.8678], ["H", "2a", 0.3603, 0.1153, 0.777], ["H", "2a", 0.3825, 0.1731, 0.2045], ["H", "2a", 0.3993, 0.3248, 0.6886], ["H", "2a", 0.5085, 0.1465, 0.4891], ["H", "2a", 0.5469, 0.3494, 0.8236], ["H", "2a", 0.6549, 0.2221, 0.4418], ["H", "2a", 0.6737, 0.3191, 0.1077], ["H", "2a", 0.7036, 0.0724, 0.8678], ["H", "2a", 0.7038, 0.4001, 0.7416], ["H", "2a", 0.8407, 0.0989, 0.4916], ["H", "2a", 0.841, 0.4426, 0.226], ["O", "2a", 0.2638, 0.1551, 0.3742], ["O", "2a", 0.3128, 0.4472, 0.3553]], "relaxed_in": "r²SCAN+rVV10", "starting_structure": "a measured one from the Crystallography Open Database"}, "ground_state": {"method": "r²SCAN+rVV10", "program": "dft", "energy_above_hull_meV_per_atom": 179, "band_gap_eV": 2.37, "magnetic_order": "none"}, "notes_on_the_results": {"notes": ["Spin–orbit coupling doesn't change the gap in r²SCAN on this structure, and so is taken not to change HSE06's."]}, "run_times": {"this_property": ["HSE06 single point with band energies (80 atoms, 18 k-points, bands at 6 k-points): 80 s on 32 vCPUs (Intel Xeon).", "r²SCAN single point, 2 runs (80 atoms): 26 s (18 k-points) and 57 s (60 k-points) on 16 vCPUs (Intel Xeon).", "r²SCAN single point with band energies, 2 runs (80 atoms, 18 k-points): 47 s (bands at 26 k-points) and 87 s (bands at 60 k-points) on 16 vCPUs (Intel Xeon).", "r²SCAN+SOC single point with band energies (80 atoms, 18 k-points, with a search for the band edges over many further k-points): 4.9 min on 16 vCPUs (Intel Xeon).", "Together these used 3.0 vCPU-hours.", "Of these, the runs added for a study of the band edges with spin–orbit coupling (methods run: r²SCAN, r²SCAN+SOC) used 2.3 vCPU-hours.", "A calculation may also rest on runs that weren't added for it."]}}